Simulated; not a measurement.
{"formula": "Zr4NbNi4P4", "space_group": "I4/m", "property": "electric field gradients and quadrupole couplings", "method": {"name": "r²SCAN", "program": "our DFT code", "known_error": "In our tests on 74 crystals, 83 quadrupole couplings of various elements lay typically 10% from the measured ones, and within 25% four times in five, though small ones can be far off."}, "notes": ["The gradients are for atoms at rest. Vzz is the tensor's principal value of largest size. A coupling is the size of eQVzz/h, for the isotope's tabulated quadrupole moment Q (Stone, IAEA, INDC(NDS)-0833, 2021).", "The gradient at Ni is less sure than the known error says. In our repeats of gradients over 0.3 × 10²¹ V/m² that passed our other checks, our DFT code's and VASP's sizes differed by over a quarter at 17 of 48 sites of Ni and 12 of 44 of Ir, against 4% of all others."], "caution": "Some of these results are doubtful; see the notes after them.", "structure": {"cell": {"a": 10.179, "c": 3.636}, "sites": [["Zr", "8h", 0.3011, 0.3717, 0], ["Nb", "2a", 0, 0, 0], ["Ni", "8h", 0.1083, 0.5799, 0], ["P", "8h", 0.0559, 0.2617, 0]], "relaxed_in": "r²SCAN", "starting_structure": "a calculated one, made by putting other elements into a structure from the Materials Project or the Crystallography Open Database and relaxing it with the learned potential PET-OMat"}, "values": {"sites": {"Zr": {"Vzz_1e21_V_per_m2": -4.12, "asymmetry": 0.28, "isotope": "91Zr", "quadrupole_coupling_size_MHz": 17.5, "highest_NQR_line_MHz": 5.17}, "Nb": {"Vzz_1e21_V_per_m2": -5.14, "asymmetry": 0.0, "Vzz_axis": "along c", "isotope": "93Nb", "quadrupole_coupling_size_MHz": 39.8, "highest_NQR_line_MHz": 6.63}, "Ni": {"Vzz_1e21_V_per_m2": 2.76, "asymmetry": 0.02, "isotope": "61Ni", "quadrupole_coupling_size_MHz": 10.8, "highest_NQR_line_MHz": 5.41}, "P": {"Vzz_1e21_V_per_m2": 1.81, "asymmetry": 0.6}}}, "ground_state": {"method": "r²SCAN", "program": "our DFT code", "energy_above_hull_meV_per_atom": 42, "magnetic_order": "none"}, "notes_on_the_results": {"notes": ["By Löwdin's projections, Nb's d orbitals hold 4.43 electrons, and dxy + dx²−y² − (dxz + dyz)/2 − dz² is −0.06, with z along the axis of Vzz. These counts move charge from anions to cations, so they compare only between sites with like neighbours, and to about 0.03 electron. A positive imbalance makes Vzz more positive, but uneven p orbitals, which aren't counted, often outweigh it.", "At Zr, Ni and P, a coarser mesh of k-points may change the gradient by up to a quarter, or by 0.04 × 10²¹ V/m² where it is small."]}, "run_times": {"this_property": ["Our DFT code, r²SCAN single point with electric field gradients, 2 runs (13 atoms): 16 s (1,029 k-points) and 16 s (648 k-points) on 16 vCPUs (AMD EPYC).", "Our DFT code, r²SCAN single point (13 atoms, 648 k-points): 17 s on 16 vCPUs (AMD EPYC).", "Together these used 13 vCPU-minutes."]}}